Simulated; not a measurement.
{"formula": "CoRu2Al3", "space_group": "P4/mmm", "property": "electric field gradients and quadrupole couplings", "method": {"name": "r²SCAN", "program": "dft", "known_error": "In our tests on 74 crystals, none a known magnet or with a U, 83 quadrupole couplings lay typically 10% from the measured ones, but small ones can be far off, and in four salts with nearly degenerate d orbitals Fe's Mössbauer splittings were mostly 1.6 to 3 times too large."}, "notes": ["The gradients are for atoms at rest. Vzz is the tensor's principal value of largest size. A coupling is the size of eQVzz/h, for the isotope's tabulated quadrupole moment Q (Stone, IAEA, INDC(NDS)-0833, 2021). A site's number counts its element's sites in the structure's order.", "The gradients are those of the magnetic state, whose order, uneven filling of the orbitals or slight distortion can give a site a gradient or an asymmetry that the structure's symmetry forbids. Where it makes a site's atoms differ, the largest is given. An NQR line leaves out the hyperfine field of that order, which would split it.", "The remaining notes are on the crystal's structure and ground state.", "r²SCAN puts the magnetic metals Cr, Fe and Co too low in energy beside many of their compounds, so one that has been made can seem unstable, most of all where that element is among its competing phases.", "r²SCAN can give a metal moments that are too large, or that the real one lacks, and can choose the wrong order."], "caution": "Some of these results are doubtful; see the notes after them.", "values": {"sites": {"Co": {"Vzz_1e21_V_per_m2": -2.71, "asymmetry": 0.9, "isotope": "59Co", "quadrupole_coupling_size_MHz": 27.5, "highest_NQR_line_MHz": 5.39}, "Ru": {"Vzz_1e21_V_per_m2": -0.72, "asymmetry": 0.7, "isotope": "101Ru", "quadrupole_coupling_size_MHz": 7.96, "highest_NQR_line_MHz": 2.22}, "Al1": {"Vzz_1e21_V_per_m2": 0.06, "asymmetry": 0.07, "Vzz_axis": "at right angles to c", "isotope": "27Al", "quadrupole_coupling_size_MHz": 0.204, "highest_NQR_line_MHz": 0.061}, "Al2": {"Vzz_1e21_V_per_m2": 0.06, "asymmetry": 0.27, "Vzz_axis": "at right angles to c", "isotope": "27Al", "quadrupole_coupling_size_MHz": 0.221, "highest_NQR_line_MHz": 0.065}}}, "structure": {"cell": {"a": 2.945, "c": 8.796}, "sites": [["Co", "1a", 0, 0, 0], ["Ru", "2g", 0, 0, 0.327], ["Al", "1d", 0.5, 0.5, 0.5], ["Al", "2h", 0.5, 0.5, 0.1594]], "relaxed_in": "r²SCAN", "starting_structure": "a calculated one from the Alexandria database"}, "ground_state": {"method": "r²SCAN", "program": "dft", "energy_above_hull_meV_per_atom": 22, "magnetic_order": "antiferromagnetic"}, "notes_on_the_results": {"notes": ["At Al1, a coarser mesh of k-points changes the gradient by 34%.", "At Al2, a coarser mesh of k-points changes the gradient by 10%.", "By Löwdin's projections, Al1's p orbital along the axis of Vzz holds 0.71 electrons, and the two across it 0.71 each on average; Al2's p orbital along the axis of Vzz holds 0.75 electrons, and the two across it 0.76 each on average. These counts move charge from anions to cations, so they compare only between sites with like neighbours, and to about 0.03 electron. In our tests an imbalance of under 0.2 electron followed the gradient poorly.", "At Co and Ru, a coarser mesh of k-points may change the gradient by up to a quarter, or by 0.04 × 10²¹ V/m² where it is small.", "Where the asymmetry is near 1, Vzz's sign and axis say little.", "The remaining notes are on the crystal's structure and ground state.", "Another structure of this formula, one built by analogy with a form of NiRu₂Al₃, in space group Cmmm, lies 8 meV per atom below the crystal.", "In its magnetic order, a distortion strains the crystal by up to 0.4%, which is averaged out in the structure that is given."]}, "run_times": {"this_property": ["r²SCAN single point with electric field gradients, 2 runs (12 atoms, spin-polarised): 37 s (576 k-points) and 92 s (1,188 k-points) on 16 vCPUs.", "r²SCAN single point (12 atoms, 576 k-points, spin-polarised): 40 s on 16 vCPUs (AMD EPYC).", "Together these used 45 vCPU-minutes."]}}